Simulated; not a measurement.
{"formula": "NbPd9Zn2", "space_group": "P4/mmm", "property": "relaxed structure and formation energy", "method": {"name": "r²SCAN", "program": "dft", "known_error": "On alloys and other crystals with few anions or none in our tests, it missed measured formation enthalpies by 0.05 eV per atom and volumes by 1.5% on average. Its competing phases and elements may have used any of our builds. Put on one zero, their energies agreed within 0.13 meV per atom in nine of ten, but about one magnetic run in fifty ended in another state."}, "notes": ["A learned potential took the relaxation's first steps, and DFT finished it. No distortion of lower symmetry was looked for, except any that an order of spins or orbitals brings, so the crystal may be unstable against one.", "The hull is built from a list of measured and predicted phases of these elements, in the same method. Most of those were relaxed by a learned potential and then loosely by DFT, which in a few left the potential's cell as it was.", "In our tests the cohesive energies of 22 transition metals missed by 0.4 eV per atom on average, and a compound carries its elements' errors in proportion.", "The states at the Fermi level are averaged over about 0.1 eV.", "A label such as Pd1 counts that element's sites, in the structure's order.", "The formation energy is relative to bcc Nb, fcc Pd (ferromagnetic in r²SCAN, unlike the real metal; the moments lower that metal by about 10 meV per Pd atom) and hcp Zn.", "Our list of phases has no other structure of this formula, so none was compared."], "structure": {"cell": {"a": 3.912, "c": 11.61}, "sites": [["Nb", "1a", 0, 0, 0], ["Pd", "1c", 0.5, 0.5, 0], ["Pd", "2e", 0, 0.5, 0.5], ["Pd", "2h", 0.5, 0.5, 0.3318], ["Pd", "4i", 0, 0.5, 0.1657], ["Zn", "2g", 0, 0, 0.3407]], "relaxed_in": "r²SCAN", "before_relaxation": {"source": "a calculated one from the Alexandria database", "space_group": "P4/mmm", "cell": {"a": 3.938, "c": 11.806}, "sites": [["Nb", "1a", 0, 0, 0], ["Pd", "1c", 0.5, 0.5, 0], ["Pd", "2e", 0, 0.5, 0.5], ["Pd", "2h", 0.5, 0.5, 0.3315], ["Pd", "4i", 0, 0.5, 0.1655], ["Zn", "2g", 0, 0, 0.3401]]}}, "values": {"formation_energy_eV_per_atom": -0.397, "energy_above_hull_meV_per_atom": 36, "cohesive_energy_eV_per_atom": 4.25, "band_gap_eV": 0.0, "states_at_fermi_level_per_eV_per_atom": 0.69, "unenhanced_sommerfeld_coefficient_mJ_per_K2_per_mol_of_atoms": 1.63, "density_g_per_cm3": 11.04, "volume_Å3_per_atom": 14.8, "magnetic_order": "none", "dimensions_of_bonding": 3, "is_polar": false, "nearest_neighbours_Å": {"Pd–Zn": 2.69, "Nb–Pd": 2.74, "Pd–Pd": 2.74}, "neighbours": {"Nb": "12 Pd (8 at 2.74 and 4 at 2.77 Å) [cuboctahedron]", "Pd1": "8 Pd at 2.74 Å and 4 Nb at 2.77 Å [cuboctahedron]", "Pd2": "4 Zn at 2.69 Å and 8 Pd (4 at 2.76 and 4 at 2.77 Å) [cuboctahedron]", "Pd3": "8 Pd (4 at 2.75 and 4 at 2.76 Å) and 4 Zn at 2.77 Å [cuboctahedron]", "Pd4": "2 Nb at 2.74 Å, 8 Pd (2 at 2.74, 2 at 2.75 and 4 at 2.77 Å) and 2 Zn at 2.82 Å [cuboctahedron]", "Zn": "12 Pd (4 at 2.69, 4 at 2.77 and 4 at 2.82 Å) [cuboctahedron]"}, "shortest_distances_of_other_pairs_Å": {"Zn–Zn": 3.7, "Nb–Nb": 3.91, "Nb–Zn": 3.96}, "lowest_mixture_of_other_formulas": [{"formula": "NbPd6Zn", "space_group": "P4/mmm", "share_of_atoms": 0.5, "formation_energy_eV_per_atom": -0.453, "structure_is_from": "Alexandria"}, {"formula": "Pd2Zn", "space_group": "Pnma", "share_of_atoms": 0.312, "formation_energy_eV_per_atom": -0.48, "structure_is_from": "the Materials Project"}, {"formula": "NbPd8", "space_group": "I4/mmm", "share_of_atoms": 0.188, "formation_energy_eV_per_atom": -0.299, "structure_is_from": "OQMD"}], "energy_above_that_mixture_meV_per_atom": 36}, "notes_on_the_results": {"notes": ["No lower state came from starting with parallel or opposed spins."]}, "run_times": {"relaxation_and_ground_state": ["The learned potential PET-MAD, first guess at the structure, which DFT may not use (12 atoms): 14 s on 4 vCPUs (AMD EPYC).", "r²SCAN single point, 9 runs (12 atoms): from 13 s (50 k-points, spin-polarised) to 36 s (486 k-points) on 4 vCPUs (Intel Xeon), summing to 3.6 min.", "r²SCAN single point, 4 runs (spin-polarised, light settings): from 16 s (24 atoms, 98 k-points) to 46 s (24 atoms, 100 k-points) on 16 vCPUs, summing to 1.8 min.", "r²SCAN relaxation (12 atoms, 200 k-points, 5 steps): 7 s on 16 vCPUs (AMD EPYC).", "r²SCAN single point with band energies (12 atoms, 256 k-points, bands at 126 k-points): 11 s on 16 vCPUs (AMD EPYC).", "Together these used 50 vCPU-minutes."]}}